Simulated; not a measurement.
{"formula": "Sc8Sb", "space_group": "I4/mmm", "property": "electric field gradients and quadrupole couplings", "method": {"name": "r²SCAN", "program": "dft", "known_error": "In our tests on 74 crystals, none a known magnet or with a U, 83 quadrupole couplings lay typically 10% from the measured ones, but small ones can be far off, and in four salts with nearly degenerate d orbitals Fe's Mössbauer splittings were mostly 1.6 to 3 times too large."}, "notes": ["The gradients are for atoms at rest. Vzz is the tensor's principal value of largest size. A coupling is the size of eQVzz/h, for the isotope's tabulated quadrupole moment Q (Stone, IAEA, INDC(NDS)-0833, 2021). A site's number counts its element's sites in the structure's order.", "Spin–orbit coupling is left out, which can move the gradients at and beside Sb. In our tests it moved some heavy elements' by next to nothing, and Bi's in Bi₂Se₃ by over half.", "The gradients are those of the magnetic state, whose order, uneven filling of the orbitals or slight distortion can give a site a gradient or an asymmetry that the structure's symmetry forbids. Where it makes a site's atoms differ, the largest is given. An NQR line leaves out the hyperfine field of that order, which would split it."], "caution": "Some of these results are doubtful; see the notes after them.", "values": {"sites": {"Sc1": {"Vzz_1e21_V_per_m2": 1.15, "asymmetry": 0.99, "isotope": "45Sc", "quadrupole_coupling_size_MHz": 6.09, "highest_NQR_line_MHz": 1.17}, "Sc2": {"Vzz_1e21_V_per_m2": 0.99, "asymmetry": 0.18, "isotope": "45Sc", "quadrupole_coupling_size_MHz": 5.29, "highest_NQR_line_MHz": 1.13}, "Sb": {"Vzz_1e21_V_per_m2": -3.71, "asymmetry": 0.0, "Vzz_axis": "along c", "isotope": "121Sb", "quadrupole_coupling_size_MHz": 48.8, "highest_NQR_line_MHz": 14.6}}}, "structure": {"cell": {"a": 9.873, "c": 4.437}, "sites": [["Sc", "8h", 0.3394, 0.3394, 0], ["Sc", "8i", 0.3298, 0, 0], ["Sb", "2a", 0, 0, 0]], "relaxed_in": "r²SCAN", "starting_structure": "a calculated one from the Alexandria database"}, "ground_state": {"method": "r²SCAN", "program": "dft", "energy_above_hull_meV_per_atom": 96, "magnetic_order": "antiferromagnetic", "kind_of_order_is_decided_in_this_method": false}, "notes_on_the_results": {"notes": ["By Löwdin's projections, Sb's p orbital along the axis of Vzz holds 1.38 electrons, and the two across it 1.35 each on average. These counts move charge from anions to cations, so they compare only between sites with like neighbours, and to about 0.03 electron. In our tests an imbalance of under 0.2 electron followed the gradient poorly.", "At Sc1 and Sc2, a coarser mesh of k-points may change the gradient by up to a quarter, or by 0.04 × 10²¹ V/m² where it is small.", "Where the asymmetry is near 1, Vzz's sign and axis say little.", "The remaining notes are on the crystal's structure and ground state.", "The magnetic order is undecided, since the lowest states are too close to rank with confidence. DFT often gives a metal weak moments that the real one lacks, so this one's may not be real."]}, "run_times": {"this_property": ["r²SCAN single point with electric field gradients, 2 runs (18 atoms, spin-polarised): 54 s (275 k-points) and 96 s (448 k-points) on 16 vCPUs (AMD EPYC).", "r²SCAN single point (18 atoms, 324 k-points, spin-polarised): 69 s on 16 vCPUs (AMD EPYC).", "Together these used 58 vCPU-minutes."]}}